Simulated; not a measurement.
{"material": "amorphous Si₅₉B₄₁ oxynitride with 25% N", "family": "silicate glasses and oxynitrides", "design": {"base": "Si", "second": "B", "second_percent": 41, "third": null, "third_percent": 0, "fourth": null, "fourth_percent": 0, "nitrogen": 25}, "nominal_atomic_percent": {"B": 15.8, "N": 15.37, "O": 46.1, "Si": 22.73}, "method": "One cell of this glass, which learned potentials quenched from the melt and DFT then relaxed. One cell's values scatter about the glass's. Springs kept the hot anions from pairing. So fast a quench leaves more disorder than a real glass has, and the composition may really crystallise or unmix. VASP then calculated the cells in r²SCAN+rVV10 at one k-point, without spin. A cell counts as relaxed if no force is over 0.15 eV/Å. A learned potential proposes how the ions follow a strain or a field, and directions in which it slides are pinned. That can leave one cell's modulus a fifth too high. The moduli are Voigt's averages, an upper bound. Neighbours are counted within 1.32 times the cation's usual distance to its three nearest anions, and their means are over the cations. The mean bond length averages each kind of bond's median. The formation energy is from the elements' crystals and molecules, whose runs had their own cutoff and k-meshes, with no correction. The electrons' responses are plain r²SCAN's. The spectrum is of independent electrons on a finer mesh, with the empty bands raised by HSE06's shift. Tauc's line is fitted where α is 30,000 to 200,000 per cm, and no gap is given where it ends well below the cells' lowest transitions. The index is at 633 nm, from ε∞ in a finite field, with that spectrum's dispersion.", "check_against_measurements": {"summary": "Against measurements on dense films and bulk glasses of oxides and oxynitrides, this method's mean error, and its root-mean-square error in a change, were: density 1% low and 5% (45 cases); Young's modulus 18% low and 21% (29 cases); index 1% high and 3% (34 cases); dielectric constant κ 3% low and 37% (76 cases); Tauc gap 13% low and 23% (31 cases, and 1 with no value). Over amorphous materials of all sorts, they were 1% high and 2% for 50 bond lengths, and 1% high and 13% for 53 coordination numbers. No formation energy or thermal conductivity was compared.", "properties": {"density": {"bar": "met", "least_change_taken_as_resolved": "12%"}, "Young's modulus": {"bar": "missed, with an error in a change of 21% (23% among films), against a bar of 11% and 64% for predicting no change", "least_change_taken_as_resolved": "26%"}, "refractive index": {"bar": "missed, with an error in a change of 4.1% among films, against a bar of 3.5% and 19% for predicting no change", "least_change_taken_as_resolved": "7%"}, "dielectric constant κ": {"bar": "missed, with an error in a change of 37% (45% among films), against a bar of 15% and 90% for predicting no change", "least_change_taken_as_resolved": "57%"}, "Tauc gap": {"bar": "missed, with an error in a change of 23%, against a bar of 9% and 39% for predicting no change", "least_change_taken_as_resolved": "26%"}, "mean bond length": {"bar": "missed, with an error in a change of 2.7% among films, against a bar of 2% and 22% for predicting no change", "least_change_taken_as_resolved": "4%"}, "mean coordination number": {"bar": "missed, with an error in a change of 13% (15% among films), against a bar of 10% and 69% for predicting no change", "least_change_taken_as_resolved": "17%"}}}, "caution": "Some of these results are doubtful; see the notes after them.", "atoms_in_the_cell": {"B": 15, "N": 15, "O": 46, "Si": 23}, "density_g_per_cm3": 2.392, "youngs_modulus_gpa": 81.257, "mean_coordination": 3.605, "mean_bond_length_angstrom": 1.575, "formation_energy_ev_per_atom": -2.289, "bulk_modulus_gpa": 55.584, "shear_modulus_gpa": 32.338, "failures": [], "structure_from_the_learned_potential": {"cubic_cell_side_angstrom": 10.696, "positions_angstrom": {"B": [[2.207, 2.534, 9.792], [2.488, 6.275, 4.541], [0.469, 10.395, 5.346], [6.996, 7.145, 5.299], [7.132, 1.85, 2.467], [1.381, 3.798, 3.926], [10.643, 2.26, 8.519], [9.475, 5.126, 3.995], [8.068, 4.26, 5.922], [10.047, 10.573, 1.376], [9.281, 7.395, 4.791], [1.284, 8.369, 9.234], [7.641, 6.415, 0.306], [5.272, 7.179, 10.233], [10.27, 9.386, 3.578]], "N": [[1.863, 5.153, 3.798], [5.923, 9.349, 7.753], [1.871, 7.979, 10.507], [7.845, 0.731, 6.671], [3.761, 6.449, 3.846], [6.714, 7.272, 3.86], [9.801, 9.452, 2.229], [5.704, 7.129, 6.028], [2.207, 1.984, 0.494], [9.925, 0.983, 8.604], [9.37, 4.458, 5.277], [10.094, 2.835, 7.282], [8.323, 7.097, 5.846], [3.289, 2.919, 9.082], [1.488, 7.618, 8.0]], "O": [[3.494, 9.138, 6.817], [9.633, 8.681, 4.567], [7.148, 9.839, 4.617], [1.042, 3.237, 5.115], [4.913, 0.953, 0.389], [10.48, 3.534, 0.769], [10.646, 1.025, 1.506], [7.301, 7.052, 8.251], [3.034, 10.103, 1.151], [0.905, 2.737, 9.274], [7.033, 0.359, 9.492], [4.031, 4.118, 2.186], [9.341, 4.498, 2.808], [4.435, 3.395, 4.585], [9.81, 6.38, 8.182], [2.049, 7.187, 5.462], [4.895, 7.131, 8.896], [8.354, 7.618, 0.433], [7.809, 1.304, 3.56], [3.543, 9.689, 9.322], [3.797, 1.516, 2.661], [8.347, 5.259, 0.5], [7.064, 9.329, 1.967], [2.691, 5.948, 1.209], [8.595, 9.445, 8.382], [4.583, 7.992, 0.401], [9.208, 10.166, 0.198], [6.139, 2.748, 2.682], [4.604, 0.897, 7.859], [7.046, 3.628, 5.286], [9.769, 6.47, 3.934], [10.309, 0.667, 5.727], [0.08, 6.152, 1.143], [0.601, 10.175, 3.979], [1.089, 9.617, 6.253], [5.183, 3.295, 7.132], [4.881, 8.92, 3.758], [6.316, 6.422, 0.028], [7.884, 4.787, 7.169], [1.285, 2.992, 2.819], [1.193, 5.56, 9.612], [5.996, 2.64, 9.502], [5.756, 1.379, 5.234], [0.948, 5.061, 6.943], [7.38, 1.527, 1.131], [0.444, 9.429, 9.273]], "Si": [[0.047, 3.927, 6.185], [4.341, 10.013, 7.936], [5.587, 2.958, 5.641], [9.744, 10.175, 9.245], [0.723, 6.087, 8.155], [5.025, 7.382, 4.409], [3.471, 0.994, 1.14], [7.201, 0.699, 5.015], [6.497, 8.941, 3.45], [8.423, 6.315, 7.38], [2.065, 8.377, 6.593], [7.264, 10.37, 8.018], [1.456, 6.395, 0.29], [8.47, 8.96, 1.26], [3.149, 5.374, 2.633], [0.82, 2.426, 1.382], [4.581, 2.878, 3.049], [5.894, 7.624, 7.683], [6.353, 1.434, 10.514], [3.288, 8.939, 0.05], [9.748, 4.893, 1.271], [4.696, 2.474, 8.458], [9.45, 1.268, 6.964]]}}, "structure_relaxed_by_dft": {"cubic_cell_side_angstrom": 10.679, "positions_angstrom": {"B": [[2.212, 2.544, 9.766], [2.478, 6.253, 4.538], [0.464, 10.383, 5.326], [6.99, 7.122, 5.3], [7.152, 1.864, 2.456], [1.394, 3.762, 3.93], [10.609, 2.246, 8.525], [9.474, 5.108, 3.998], [8.078, 4.241, 5.919], [10.047, 10.547, 1.352], [9.279, 7.377, 4.796], [1.288, 8.365, 9.219], [7.612, 6.389, 0.292], [5.241, 7.16, 10.229], [10.251, 9.367, 3.555]], "N": [[1.866, 5.12, 3.795], [5.902, 9.322, 7.755], [1.85, 7.979, 10.507], [7.827, 0.725, 6.647], [3.753, 6.434, 3.843], [6.7, 7.261, 3.859], [9.797, 9.423, 2.199], [5.688, 7.11, 6.021], [2.244, 2.008, 0.498], [9.881, 0.974, 8.588], [9.376, 4.422, 5.271], [10.094, 2.824, 7.279], [8.312, 7.075, 5.844], [3.235, 2.934, 8.99], [1.507, 7.603, 7.994]], "O": [[3.479, 9.139, 6.8], [9.59, 8.67, 4.534], [7.111, 9.829, 4.593], [1.079, 3.214, 5.133], [4.923, 0.928, 0.394], [10.467, 3.54, 0.797], [10.623, 1.028, 1.455], [7.275, 7.022, 8.246], [3.027, 10.098, 1.177], [0.863, 2.69, 9.332], [7.028, 0.362, 9.469], [4.047, 4.126, 2.159], [9.265, 4.521, 2.8], [4.443, 3.42, 4.568], [9.803, 6.39, 8.183], [2.045, 7.18, 5.451], [4.86, 7.115, 8.889], [8.327, 7.596, 0.416], [7.822, 1.313, 3.553], [3.507, 9.675, 9.31], [3.823, 1.523, 2.671], [8.33, 5.235, 0.464], [7.056, 9.321, 1.946], [2.668, 5.946, 1.224], [8.574, 9.411, 8.343], [4.557, 7.987, 0.412], [9.189, 10.131, 0.169], [6.16, 2.765, 2.664], [4.615, 0.897, 7.864], [7.036, 3.648, 5.27], [9.819, 6.447, 3.971], [10.284, 0.678, 5.699], [0.058, 6.159, 1.171], [0.602, 10.154, 3.959], [1.064, 9.596, 6.239], [5.189, 3.295, 7.123], [4.86, 8.9, 3.714], [6.282, 6.408, 0.048], [7.907, 4.759, 7.178], [1.28, 2.952, 2.828], [1.173, 5.556, 9.624], [5.974, 2.655, 9.5], [5.744, 1.39, 5.21], [0.963, 5.049, 6.953], [7.391, 1.532, 1.117], [0.45, 9.426, 9.233]], "Si": [[0.073, 3.912, 6.187], [4.326, 10.0, 7.932], [5.585, 2.969, 5.63], [9.72, 10.141, 9.207], [0.734, 6.08, 8.157], [5.011, 7.375, 4.403], [3.483, 1.0, 1.152], [7.19, 0.703, 4.995], [6.483, 8.919, 3.424], [8.415, 6.298, 7.385], [2.053, 8.366, 6.579], [7.241, 10.349, 7.994], [1.433, 6.402, 0.314], [8.459, 8.94, 1.234], [3.15, 5.362, 2.633], [0.833, 2.418, 1.373], [4.604, 2.894, 3.034], [5.868, 7.597, 7.679], [6.351, 1.439, 10.491], [3.261, 8.936, 0.068], [9.713, 4.89, 1.271], [4.67, 2.484, 8.448], [9.431, 1.269, 6.948]]}}, "notes_on_the_results": {"known_limit": "Over the 6 cells of amorphous Si₅₉B₄₁ oxynitride with 25% N, 5 of the 95 B atoms have only two neighbours. The learned potential's fast quench often leaves such atoms, so boron's coordination here, and the properties that depend on it, needn't be a real glass's."}, "run_times": ["melt and quench on the learned potential PET-MAD-S 1.6 (with VASP's single points, to correct its pressure), 6 runs (99 to 101 atoms): 5,988 to 7,618 s each on 4 vCPUs (AMD EPYC).", "r²SCAN+rVV10 relaxation in VASP, 6 runs (99 to 101 atoms): 226 to 662 s each on 16 vCPUs (AMD EPYC, Intel Xeon).", "r²SCAN response to a field in VASP, 4 runs (99 to 101 atoms): 900 to 1,490 s each on 16 vCPUs (AMD EPYC, Intel Xeon).", "r²SCAN+rVV10 force constants in VASP, 4 runs (99 to 101 atoms): 428 to 605 s each on 16 vCPUs (AMD EPYC).", "r²SCAN+rVV10 elastic constants in VASP, 6 runs (99 to 101 atoms): 722 to 1,434 s each on 16 vCPUs (AMD EPYC, Intel Xeon).", "HSE06 levels in VASP, 4 runs (99 to 101 atoms): 100 to 128 s each on 16 vCPUs (AMD EPYC).", "r²SCAN optical spectrum in VASP, 4 runs (99 to 101 atoms): 580 to 818 s each on 16 vCPUs (AMD EPYC).", "r²SCAN response to a field in VASP (again, by damped steps, as the Born charges had missed their sum rule), 2 runs (99 to 101 atoms): 1,907 to 2,014 s each on 16 vCPUs (AMD EPYC)."]}